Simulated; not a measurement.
{"formula": "ScRh6Ir", "space_group": "P4/mmm", "property": "plasma frequency and Fermi velocity", "method": {"name": "r²SCAN", "program": "The DFT code and BoltzTraP2 26.3.1", "known_error": "In our tests on 28 metals, its plasma frequencies missed the measured ones by 13% in the median and were mostly too high, most of all in the magnets Fe and FeSn, at 1.7 and 2.6 times the measured."}, "notes": ["BoltzTraP2 interpolated the bands from 2795 irreducible k-points. The sums over the Fermi surface are at 300 K, without spin–orbit coupling. The plasma frequency is Drude's, unscreened. All electrons are taken to have one mean free path λ, which isn't calculated. Correlations that make electrons heavier are left out."], "structure": {"cell": {"a": 5.432, "c": 3.884}, "sites": [["Sc", "1a", 0, 0, 0], ["Rh", "2f", 0, 0.5, 0], ["Rh", "4k", 0.2573, 0.2573, 0.5], ["Ir", "1c", 0.5, 0.5, 0]], "relaxed_in": "r²SCAN", "starting_structure": "a calculated one from the Alexandria database"}, "values": {"plasma_frequency_eV": 5.33, "rms_fermi_velocity_1e5_m_per_s": 4.01, "resistivity_times_mean_free_path_1e-16_ohm_m2": 7.7, "lowest_plasma_frequency_eV": 5.24, "highest_plasma_frequency_eV": 5.37, "resistivity_times_mean_free_path_along_best_axis_1e-16_ohm_m2": 7.17, "resistivity_times_mean_free_path_along_worst_axis_1e-16_ohm_m2": 7.99}, "ground_state": {"method": "r²SCAN", "program": "dft", "energy_above_hull_meV_per_atom": 86, "magnetic_order": "none"}, "notes_on_the_results": {"notes": ["The plasma frequency is 5.37 eV in the ab plane and 5.24 along c, with a root mean square of 5.33. On their own k-mesh, these sums have 0.97 states per eV and atom at the Fermi level.", "The resistivity times λ is 7.99 × 10⁻¹⁶ Ω m² in the ab plane and 7.17 along c, with a harmonic mean of 7.70.", "The remaining notes are on the crystal's structure and ground state.", "The crystal lies 86 meV per atom above another structure of this formula, one from OQMD in space group Fm-3m."]}, "run_times": {"this_property": ["r²SCAN single point with band energies, 2 runs (8 atoms, 350 k-points): 23 s (bands at 74 k-points) and 28 s (bands at 180 k-points) on 4 vCPUs (Intel Xeon).", "r²SCAN single point with band energies, 9 runs (8 atoms, 350 k-points): from 11 s to 26 s (both of those: bands at 320 k-points) on 16 vCPUs, summing to 2.5 min.", "BoltzTraP2, band interpolation and Boltzmann transport, 5 runs (8 atoms, 10 bands): from 5 s (74 irreducible k-points) to 77 s (2,795 irreducible k-points) on 4 vCPUs (AMD EPYC), summing to 1.9 min.", "Together these used 51 vCPU-minutes."]}}